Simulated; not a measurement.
{"formula": "MgGa2S4", "space_group": "C2/c", "property": "an insulator's onset of absorption, refractive index and limiting solar efficiency", "method": {"name": "an absorption spectrum, starting from the crystal as relaxed in r²SCAN", "program": "dft", "settings": {"gap": "own", "wavelength": 589, "thickness": 500}, "run_in": "r²SCAN", "by_quantity": ["optical gap: r²SCAN with independent particles and r²SCAN's gap, where absorption reaches 1 per μm", "birefringence: r²SCAN with independent particles and r²SCAN's gap, at 589 nm; in size", "birefringence: r²SCAN with independent particles and r²SCAN's gap, at long wavelengths; in size", "electronic permittivity: r²SCAN with independent particles and r²SCAN's gap; a mean over directions", "refractive index: r²SCAN with independent particles and r²SCAN's gap, at 589 nm; a mean over directions", "refractive index: r²SCAN with independent particles and r²SCAN's gap, at long wavelengths; a mean over directions"], "in_general": "Direct transitions are summed as independent particles, usually on r²SCAN's bands, and all are moved by one shift, to the chosen method's least direct gap. Excitons, local fields, phonons and spin–orbit coupling are left out. Abbe numbers are typically a quarter too high, and absorption near the edge is often only half the measured. The DFT code gives the shifted dielectric function and the gap's transitions, from few k-points, since it interpolates by k·p theory. Our own scripts work out the absorption, indices, Kane energy and a film's limiting efficiency under NREL's ASTM G173 spectrum."}, "values": {"photon_energy_at_which_absorption_reaches_1_per_μm_in_eV": 2.9, "height_of_the_onset_of_absorption_above_the_band_gap_in_eV": 0.25, "Kane_energy_of_the_transition_across_the_least_direct_gap_in_eV": 1.12, "spread_of_the_onset_of_absorption_between_polarisations_in_eV": 0.21, "absorption_coefficient_at_589_nm_in_per_μm": 0, "limiting_solar_efficiency_of_a_film_500_nm_thick_in_%": 6.2, "refractive_index_at_589_nm": 2.49, "refractive_index_at_589_nm_if_that_lies_below_the_direct_gap": 2.49, "long-wave_refractive_index_by_independent_particles": 2.36, "electronic_permittivity_by_independent_particles": 5.57, "birefringence_at_589_nm": 0.075, "birefringence_at_589_nm_if_that_lies_below_the_direct_gap": 0.075, "long-wave_birefringence_by_independent_particles": 0.061, "Abbe_number": null}, "structure": {"cell": {"a": 12.861, "b": 22.63, "c": 6.411, "beta": 108.52}, "sites": [["Mg", "4e", 0, 0.044, 0.25], ["Mg", "4e", 0, 0.2188, 0.25], ["Mg", "4e", 0, 0.8699, 0.25], ["Ga", "8f", 0.1859, 0.2996, 0.8546], ["Ga", "8f", 0.2107, 0.3748, 0.3838], ["Ga", "8f", 0.215, 0.4597, 0.8849], ["S", "8f", 0.1061, 0.0442, 0.9802], ["S", "8f", 0.1078, 0.1325, 0.4803], ["S", "8f", 0.117, 0.3025, 0.4894], ["S", "8f", 0.1281, 0.217, 0.9959], ["S", "8f", 0.13, 0.3821, 0.0029], ["S", "8f", 0.1384, 0.4594, 0.5022]], "relaxed_in": "r²SCAN", "starting_structure": "a calculated one from the Materials Project"}, "notes_on_the_results": {"notes": ["Optical spectrum by independent particles, in the DFT code with r²SCAN, without excitons, local fields, phonons or spin–orbit coupling. The least direct gap is the same as in r²SCAN, 2.65 eV. That is also its band gap.", "The transition across r²SCAN's least direct gap, at Γ, is allowed: its Kane energy 2|p|²/m is 1.12 eV, as a mean over polarisations.", "Averaged over polarisations, absorption reaches 1 per μm (10⁴ cm⁻¹) at 2.90 eV, which is 0.25 eV above the band gap of 2.65 eV, and 10 per μm at 3.69 eV. At 589 nm (2.10 eV) there is none.", "Some polarisation reaches 1 per μm at 2.72 eV, and at 2.93 eV all of them do, a spread of 0.21 eV. The first polarisation lies nearly perpendicular to the ab plane and the last at 13° from a, 69° apart.", "Up to 10 eV, the mean ε₂ has peaks of 10 at 6.1 eV and 9.1 at 7.3 eV.", "With the ions held, the mean permittivity is 5.57 in the static limit, for a long-wave index of 2.36 and a birefringence of 0.061. At 589 nm the mean refractive index is 2.49 (2.46 along b, 2.47 at 33° from c and 2.54 at 51° from a), with a birefringence of 0.075. The mean index rises by 0.1163 from 656 to 486 nm, for an Abbe number of 12.8, which doesn't count, since the crystal absorbs at or near those wavelengths.", "Sunlight (AM1.5G) offers 4.5 mA/cm² above the band gap of 2.65 eV, of which a film 500 nm thick on a mirror, with no reflection at its front, absorbs 2.9. With only the radiative loss of a perfect absorber with that gap, the film's efficiency would be 6.2%."]}, "run_times": {"this_calculation": ["r²SCAN single point with independent-particle optics, 2 runs (42 atoms, 20 k-points): 18 s (1 k-point for the optics, 77 empty bands) and 21 min (167 empty bands) on 16 vCPUs (AMD EPYC)."]}}